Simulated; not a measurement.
{"formula": "AgInF4", "space_group": "Cmmm", "property": "electric field gradients and quadrupole couplings", "method": {"name": "r²SCAN", "program": "dft", "known_error": "In our tests on 74 crystals, 83 quadrupole couplings of various elements lay typically 10% from the measured ones, and within 25% four times in five, though small ones can be far off."}, "notes": ["The gradients are for atoms at rest. Vzz is the tensor's principal value of largest size. A coupling is the size of eQVzz/h, for the isotope's tabulated quadrupole moment Q (Stone, IAEA, INDC(NDS)-0833, 2021). A site's number counts its element's sites in the structure's order.", "Spin–orbit coupling is left out, which can move the gradients at and beside In. In our tests it moved some heavy elements' by next to nothing, and Bi's in Bi₂Se₃ by over half.", "The remaining notes are on the crystal's structure and ground state.", "r²SCAN puts Cu's and Ag's filled d levels too high, so such a compound's gap is typically 1 to 2 eV too narrow, and can close."], "caution": "Some of these results are doubtful; see the notes after them.", "structure": {"cell": {"a": 7.474, "b": 7.681, "c": 3.363}, "sites": [["Ag", "2a", 0, 0, 0], ["In", "2c", 0.5, 0, 0.5], ["F", "4h", 0.2296, 0, 0.5], ["F", "4i", 0, 0.3277, 0]], "relaxed_in": "r²SCAN", "starting_structure": "a calculated one from the Alexandria database"}, "values": {"sites": {"Ag": {"Vzz_1e21_V_per_m2": -3.44, "asymmetry": 0.92}, "In": {"Vzz_1e21_V_per_m2": 12.6, "asymmetry": 0.89, "Vzz_axis": "along b", "isotope": "115In", "quadrupole_coupling_size_MHz": 236, "highest_NQR_line_MHz": 36.7}, "F1": {"Vzz_1e21_V_per_m2": 10.8, "asymmetry": 0.33}, "F2": {"Vzz_1e21_V_per_m2": -8.38, "asymmetry": 0.6}}}, "ground_state": {"method": "r²SCAN", "program": "dft", "energy_above_hull_meV_per_atom": 60, "magnetic_order": "none"}, "notes_on_the_results": {"notes": ["By Löwdin's projections, In's p orbital along the axis of Vzz holds 0.29 electrons, and the two across it 0.32 each on average. These counts move charge from anions to cations, so they compare only between sites with like neighbours, and to about 0.03 electron. In our tests an imbalance of under 0.2 electron followed the gradient poorly.", "Where the asymmetry is near 1, Vzz's sign and axis say little.", "The remaining notes are on the crystal's structure and ground state.", "Another structure of this formula, one from OQMD in space group P2_1/c, lies 41 meV per atom below the crystal."]}, "run_times": {"this_property": ["r²SCAN single point with electric field gradients (6 atoms, 384 k-points): 8 s on 4 vCPUs (AMD EPYC).", "r²SCAN single point (6 atoms, 384 k-points): 10 s on 4 vCPUs (AMD EPYC).", "Together these used 72 vCPU-seconds."]}}